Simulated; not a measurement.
{"formula": "KCaGeCl5", "space_group": "C2/c", "property": "relaxed structure and formation energy", "method": {"name": "r²SCAN+rVV10", "program": "dft"}, "notes": ["A learned potential took the relaxation's first steps, and DFT finished it. No distortion of lower symmetry was looked for, except any that an order of spins or orbitals brings, so the crystal may be unstable against one.", "The hull is built from a list of measured and predicted phases of these elements, in the same method. Most of those were relaxed by a learned potential and then loosely by DFT, which in a few left the potential's cell as it was.", "A label such as Cl1 counts that element's sites, in the structure's order.", "The formation energy is relative to bcc K, fcc Ca, diamond Ge and Cl₂ molecules.", "Our list of phases has no other structure of this formula, so none was compared.", "The gap of a halide in r²SCAN+rVV10 is typically 25 to 35% too narrow, by our tests."], "structure": {"cell": {"a": 9.712, "b": 10.815, "c": 9.775, "beta": 113.96}, "sites": [["K", "4e", 0, 0.0813, 0.25], ["Ca", "4c", 0.25, 0.25, 0], ["Ge", "4e", 0, 0.4899, 0.25], ["Cl", "4e", 0, 0.7946, 0.25], ["Cl", "8f", 0.0269, 0.3351, 0.0878], ["Cl", "8f", 0.2086, 0.0163, 0.0815]], "relaxed_in": "r²SCAN+rVV10", "before_relaxation": {"source": "a calculated one from the Alexandria database", "space_group": "C2/c", "cell": {"a": 9.881, "b": 11.122, "c": 10.207, "beta": 114.64}, "sites": [["K", "4e", 0, 0.0719, 0.25], ["Ca", "4c", 0.25, 0.25, 0], ["Ge", "4e", 0, 0.4816, 0.25], ["Cl", "4e", 0, 0.7827, 0.25], ["Cl", "8f", 0.0366, 0.3291, 0.0984], ["Cl", "8f", 0.2118, 0.0209, 0.0769]]}}, "values": {"formation_energy_eV_per_atom": -1.946, "energy_above_hull_meV_per_atom": 73, "cohesive_energy_eV_per_atom": 3.67, "band_gap_eV": 3.99, "gap_is_direct": false, "least_direct_gap_eV": 4.04, "density_g_per_cm3": 2.33, "volume_Å3_per_atom": 29.32, "magnetic_order": "none", "dimensions_of_bonding": 3, "is_polar": false, "nearest_neighbours_Å": {"Ge–Cl": 2.39, "Ca–Cl": 2.7, "K–Cl": 3.1}, "neighbours": {"K": "7 Cl at 3.10 to 3.23 Å", "Ca": "6 Cl (2 at 2.70, 2 at 2.73 and 2 at 2.79 Å) [CaCl₆ octahedron, angles 79 to 101°]", "Ge": "4 Cl (2 at 2.39 and 2 at 2.65 Å) [GeCl₄, with angles of 91, 92, 96 and 168°]", "Cl1": "2 Ca at 2.70 Å (159° apart) and 1 K at 3.10 Å", "Cl2": "1 Ge at 2.39 Å, 1 Ca at 2.79 Å and 1 K at 3.23 Å", "Cl3": "1 Ge at 2.65 Å, 1 Ca at 2.73 Å and 2 K at 3.17 and 3.22 Å"}, "shortest_distances_of_other_pairs_Å": {"Ca–Ge": 3.87}, "lowest_mixture_of_other_formulas": [{"formula": "KGeCl3", "space_group": "P2_1/m", "share_of_atoms": 0.625, "formation_energy_eV_per_atom": -1.544, "structure_is_by_analogy": true}, {"formula": "CaCl2", "space_group": "Pbca", "share_of_atoms": 0.375, "formation_energy_eV_per_atom": -2.808, "structure_is_by_analogy": true}], "energy_above_that_mixture_meV_per_atom": 73}, "notes_on_the_results": {"notes": ["Through its 6 Cl, Ca shares corners with 2 Ca (Ca–Cl–Ca 159°) and 4 Ge. Through its 4 Cl, Ge shares corners with 4 Ca. That count leaves out K.", "The CaCl₂ in the mixture lies 10 meV per atom below a measured form, which is in space group Pnnm (COD 1011280).", "No moments survive from a start with parallel spins.", "The band gap is indirect, from a point near k = (0.33, 0.05, −0.58) to the zone-boundary point k = (0.5, 0.5, −0.5). The least direct gap lies at a point near k = (0.32, 0.41, −0.54). Here k is in the reciprocal axes of the conventional cell."], "on_the_method": {"known_error": "On compounds with a large volume per atom in our tests, it missed measured formation enthalpies by 0.06 eV per atom and volumes by 1.7% on average. Its competing phases and elements may have used any of our builds. Put on one zero, their energies agreed within 0.13 meV per atom in nine of ten, but about one magnetic run in fifty ended in another state."}}, "run_times": {"relaxation_and_ground_state": ["The learned potential PET-MAD, first guess at the structure, which DFT may not use (16 atoms): 13 s on 4 vCPUs (AMD EPYC).", "r²SCAN+rVV10 single point, 2 runs (16 atoms): 11 s (3×3×3 k-mesh, spin-polarised) and 16 s (100 k-points) on 16 vCPUs (Intel Xeon).", "r²SCAN+rVV10 relaxation (16 atoms, 3×3×3 k-mesh, 6 steps): 14 s on 16 vCPUs (Intel Xeon).", "r²SCAN+rVV10 single point with band energies, 3 runs (16 atoms, 30 k-points): from 10 s (bands at 58 k-points) to 16 s (bands at 46 k-points) on 16 vCPUs (Intel Xeon), summing to 37 s.", "Together these used 22 vCPU-minutes."]}}